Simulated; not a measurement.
{"property": "adsorption energy", "adsorbate": "BCl3", "adsorbate_name": "boron trichloride", "adsorbate_formula": "BCl3", "surface": "bare monoclinic ZrO₂(001)", "series": ["Adsorption of BCl3 on monoclinic ZrO₂(001), changing how the surface is ended"], "definition": "The energy of the slab with one adsorbate, less those of the relaxed clean slab and the free adsorbate, so that a negative one means binding. It has no zero-point, thermal or spin–orbit term.", "method": "Plane-wave PAW DFT, with a dipole correction and Gaussian smearing of 0.01 eV, extrapolated to none. r²SCAN+rVV10 relaxed the slabs at a cutoff of 570 eV with the Γ point. rev-vdW-DF2, RPBE-D3, HSE06-D3 and ωB97M-V are self-consistent single points on those structures, at 510 eV (570 for ωB97M-V). D3 is the dftd3 library's, with zero damping for RPBE and Becke–Johnson damping for HSE06. The free adsorbate is in a box, at Γ. The DFT code's cutoffs are the middle of a smooth edge, and its single points have its search for lower electronic states. The slab's runs have no spin, and that with the adsorbate was tested for a magnetic state.", "slab": "The slab was cut from the bulk crystal, with 4 trilayers, of which the lowest is held. Its back is bare and relaxed. Its cell has 64 O and 32 Zr, and one adsorbate on one side, which is 0.93 per nm².", "search": "The learned potential PET-MAD with D3 and another learned potential proposed poses from 208 starts and 48 further moves. DFT took a few steps in 12 trials, and went on to relax 5. The search was for the whole molecule, and didn't look for its reactions, whose products may lie much lower. Starts were put in contact, so a barrier may lie between the gas and a structure here.", "known_errors": "Against 25 measured energies of small molecules on bare MgO, TiO₂ and ZnO, r²SCAN+rVV10 passed our check. It missed them by 0.12 eV on average (20% of their mean), always binding too strongly, and changes between like cases by 0.08 eV (23%). The other methods' errors in the energies were 9% in rev-vdW-DF2, 17% in RPBE-D3, 24% in HSE06-D3 and 19% in ωB97M-V. None of those adsorbates had B or Cl, so this case counts as unchecked. In 76 adsorptions of molecules on silicon and, less often, its oxide and nitride, mostly weak ones, the mean differences from our values corrected to CCSD(T) were 8% (0.05 eV) for r²SCAN+rVV10, 10% for rev-vdW-DF2, 12% for ωB97M-V, 15% for RPBE-D3 and 17% for HSE06-D3. In 70 random cases, two searches that were at least as thorough as this one differed by over 0.05 eV in five (by up to 1.2 eV, or about 50%), and in a sixth only one of them found a minimum with the molecule whole. So a lower structure is missed in a few per cent or more. In 25 cases, 1.3 to 2 times the area moved the energy by 0.02 eV on average (1%), and 0.19 at most. In 27 cases on nine crystalline faces, a slab half as thick again moved it by 0.01 eV on average (1%) and 0.08 at most, but on rutile TiO₂(110) the thickness moved it by up to 0.3 eV (12%).", "notes": ["The energies here count from a higher, metastable form."], "adsorption_energy_eV": {"r²SCAN+rVV10": -3.07, "rev-vdW-DF2": -2.64, "RPBE-D3": -2.15, "HSE06-D3": -3.24, "ωB97M-V": -3.2}, "agreement": "The 5 functionals agree on the sign. They span 1.09 eV, or 36% of r²SCAN+rVV10's value.", "lower_product_from_another_start": {"about": "So in r²SCAN+rVV10 the whole adsorbate is at best metastable. The barrier to this wasn't calculated and may be high, and other products may lie lower.", "binding": "It is split into BCl2 (bonded to the surface's O and Zr) and Cl (bonded to the surface's Zr). Within the adsorbate 1 B–Cl bond opened.", "energy_from_the_same_zero_eV": {"r²SCAN+rVV10": -4.6, "rev-vdW-DF2": -3.99, "RPBE-D3": -3.34, "HSE06-D3": -4.83, "ωB97M-V": -4.8}}, "in_r²SCAN+rVV10": {"geometry": {"about": "A bond here is a distance within 0.4 Å of the sum of two covalent radii, or 0.3 Å with H.", "binding": "Its B is bonded to 1 O of the surface; 2 of its Cl are each bonded to 2 Zr of the surface. Within the slab 1 Zr–O bond opened and 1 Zr–O bond formed.", "bonds_to_the_surface": {"adsorbate B (which had bonds to 3 Cl) to surface O (which had bonds to 2 Zr)": {"ang": [1.38], "bond_index_ICOBI": [1.05]}, "adsorbate Cl (which had bonds to 1 B) to surface Zr (which had bonds to 5 O)": {"ang": [2.75, 2.86], "bond_index_ICOBI": [0.32, 0.29]}, "adsorbate Cl (which had bonds to 1 B) to surface Zr (which had bonds to 6 O)": {"ang": [3.0, 3.09], "bond_index_ICOBI": [0.18, 0.13]}}, "height_of_its_lowest_Cl_over_the_outermost_O_ang": 0.75, "its_most_changed_bonds_free_and_adsorbed_ang": {"B–Cl": [[1.739, 2.042], [1.739, 1.971], [1.739, 1.779]]}, "angles_free_and_adsorbed_deg": {"at its bonded B": [[120.0, 120.0, 120.0], [95.5, 108.8, 110.5]]}, "largest_move_in_the_slab_but_for_H_ang": {"O": 1.81}, "shortest_distance_to_its_periodic_images_ang": 7.68}, "parts_of_the_energy_eV": {"straining_the_slab": 1.59, "straining_the_adsorbate": 2.85, "joining_the_two_in_those_shapes": -7.51}, "rVV10's_term_within_the_whole_eV": -0.46, "bader_charges_e": {"net_on_the_adsorbate's_atoms": 0.07, "at_its_closest_bonds_before_and_after": {"adsorbate B (which had bonds to 3 Cl)": [2.12, 2.15], "surface O (which had bonds to 2 Zr)": [-1.3, -1.54], "surface Zr (which had bonds to 5 O)": [2.61, 2.56], "adsorbate Cl (which had bonds to 1 B)": [-0.71, -0.67]}}, "dipole_of_the_free_adsorbate_debye": 0.0, "shift_of_the_vacuum_level_on_adsorption_eV": 0.41, "vibrations": {"about": "Harmonic and unscaled. The slab is fixed but for atoms bonded to the adsorbate (unless 6.5 or more times as heavy as their partner), so some modes are partly the slab's. The zero-point change is with all of it fixed. The adsorbed list has only modes with over 12% of their kinetic energy on the adsorbate. Modes against the surface are rough, and those under 100 cm⁻¹ aren't listed.", "free_per_cm": [956, 953, 471, 455, 254, 254], "adsorbed_per_cm": [1157, 755, 572, 540, 388, 370, 314, 309, 262, 254, 248, 241, 214, 211, 196, 165, 136, 125], "change_of_zero_point_energy_on_adsorption_eV": 0.03}, "structure": {"about": "In Å, from the slab's nearest atom, with z along the outward normal.", "cell_ang": [[10.255, 0.0, 0.0], [0.0, 10.464, 0.0], [0.0, 0.0, 31.0]], "adsorbate": ["B -0.83 0.21 1.08", "Cl -1.79 1.93 1.17", "Cl -2.47 -0.90 0.60", "Cl -0.25 -0.21 2.71"], "nearest_atoms_of_the_slab": ["O 0.00 0.00 0.00", "Zr -3.50 1.31 -0.89", "O 0.79 2.65 -0.12", "O -2.08 2.36 -1.76", "Zr -0.27 -1.77 -1.25", "O -4.60 -2.92 -0.11", "O -1.94 -2.85 -1.74", "Zr -0.63 3.67 -1.11", "O -4.18 -0.32 -1.98", "O -4.73 2.49 -0.02", "Zr 1.73 1.06 -0.92", "O -1.83 5.05 -0.30", "O -1.38 -0.64 -2.87", "Zr -3.29 -4.12 -0.99", "Zr -5.72 -1.55 -1.18", "O 0.70 -3.06 -0.09"]}}, "orbital_levels_from_the_vacuum_eV": {"about": "A thin slab's edges differ from a thick crystal's, and may be those of either face. An empty level within 1.2 eV of the vacuum is left out.", "r²SCAN+rVV10": {"clean_slab_over_the_whole_zone": {"highest_filled": -7.34, "lowest_empty": -3.36}, "free_adsorbate": {"highest_filled": -8.0, "lowest_empty": -2.4}, "with_the_adsorbate_on_the_mesh": {"highest_filled": -7.69, "lowest_empty": -3.77, "shares_of_those_on_the_adsorbate": [0.09, 0.0]}}, "HSE06": {"clean_slab_over_the_whole_zone": {"highest_filled": -8.05, "lowest_empty": -2.99}, "free_adsorbate": {"highest_filled": -8.71, "lowest_empty": -2.19}, "with_the_adsorbate_on_the_mesh": {"highest_filled": -8.41, "lowest_empty": -3.42, "shares_of_those_on_the_adsorbate": [0.14, 0.0]}}}, "runs_below": "They are those on the slab with its adsorbate, and any that ran out of memory. The references' had like inputs, and are left out with their warnings. The first steps were stopped after six on purpose, which the DFT code can call a failure.", "run_times": ["relaxations with a learned potential, and not DFT (100 atoms): 11 s on one shared H100.", "search for poses with the learned potential PET-MAD-S 1.6.0 and D3 (100 atoms): 1,184 s on 16 vCPUs (AMD EPYC).", "r²SCAN+rVV10 first steps from several poses in the DFT code, 4 runs (100 atoms): 192 to 377 s each on 8 vCPUs (AMD EPYC, Intel Xeon).", "r²SCAN+rVV10 relaxation, 3 runs (100 atoms): 130 to 175 s each on 8 vCPUs (AMD EPYC, Intel Xeon).", "r²SCAN+rVV10 forces at displaced structures, for vibrations, in the DFT code (100 atoms): 947 s on 8 vCPUs (AMD EPYC).", "r²SCAN+rVV10 single point, 2 runs (100 atoms): 221 to 358 s each on 8 vCPUs (AMD EPYC, Intel Xeon).", "rev-vdW-DF2 and RPBE single points, 2 runs (100 atoms): 30 to 42 s each on 8 vCPUs (AMD EPYC).", "HSE06 single point, 2 runs (100 atoms): 502 to 686 s each on 8 vCPUs (Intel Xeon).", "ωB97M-V single point, 2 runs (100 atoms): 1,307 to 3,788 s each on 8 vCPUs (AMD EPYC, Intel Xeon)."]}